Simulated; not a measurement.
{"formula": "C8H9NO5S", "space_group": "P-1", "property": "orbital make-up of the electronic states", "method": {"name": "r²SCAN+rVV10, with Löwdin's projections of the states", "program": "our DFT code", "known_error": "In our tests on 61 crystals, our DFT code and VASP agreed within 0.05 eV on a centre and 1 point on a share nine times in ten, but another choice of orbitals often changes a share by 10 to 60% of itself, and typically moves a centre by 0.1 eV, or by 0.3 for an early metal's d and 0.7 for a metal's p."}, "notes": ["Our DFT code projects the states on free atoms' orbitals, made orthogonal by Löwdin's method, and our own script averages over energy, so counts and shares are approximate.", "A shell's centre is the mean energy of the middle 80% of its filled states, over all its element's atoms, and its marks are the means around their 10% and 90% points. Its count includes its share of the bonds, so a formally empty shell has one too.", "Energies are from the valence-band top, and states are counted down to −12 eV. A shell may have gaps between its marks, so its centre is a mean and needn't be a level. Weight in a distant band can pull a mark far out, and the centre too.", "The shares of the highest filled and the lowest empty state are means over any states that are degenerate with them. Those within 0.3 eV can differ, since a flatter band nearby can outweigh that state.", "The rest of the states lies in shells that aren't named, such as most elements' outer s, or in no orbital, as between the atoms.", "The remaining notes are on the crystal's structure and ground state.", "In a crystal of molecules, the gap in r²SCAN+rVV10 was typically 35 to 45% narrower than by G₀W₀ in our tests."], "caution": "Some of these results are doubtful; see the notes after them.", "values": {"filled_shells": {"C 2p": {"electrons_per_atom": 2.5, "centre_eV": -5.52, "lower_mark_eV": -9.7, "upper_mark_eV": -1.8}, "H 1s": {"electrons_per_atom": 0.5, "centre_eV": -6.55, "lower_mark_eV": -10.2, "upper_mark_eV": -3.5}, "O 2p": {"electrons_per_atom": 4.7, "centre_eV": -4.22, "lower_mark_eV": -8.5, "upper_mark_eV": -1.4}, "N 2p": {"electrons_per_atom": 3.6, "centre_eV": -4.75, "lower_mark_eV": -10.5, "upper_mark_eV": -1.4}, "S 3p": {"electrons_per_atom": 3.8, "centre_eV": -2.55, "lower_mark_eV": -6.7, "upper_mark_eV": -0.1}}, "shares_within_0.3_eV_of_the_valence_band_top_percent": {"S 3p": 56, "C 2p": 27, "O 2p": 9, "N 2p": 4, "H 1s": 2, "the rest": 2}, "shares_within_0.3_eV_of_the_conduction_band_bottom_percent": {"C 2p": 76, "O 2p": 12, "N 2p": 5, "S 3p": 1, "H 1s": 1, "the rest": 4}, "shares_of_the_highest_filled_state_percent": {"S 3p": 55, "C 2p": 27, "O 2p": 9, "N 2p": 4, "H 1s": 2, "the rest": 2}, "shares_of_the_lowest_empty_state_percent": {"C 2p": 77, "O 2p": 13, "N 2p": 3, "S 3p": 2, "H 1s": 1, "the rest": 4}}, "structure": {"cell": {"a": 6.933, "b": 7.14, "c": 10.665, "alpha": 78.75, "beta": 72.75, "gamma": 63.72}, "sites": [["C", "2i", 0.0448, 0.2459, 0.3658], ["C", "2i", 0.1317, 0.4086, 0.1535], ["C", "2i", 0.121, 0.5614, 0.5934], ["C", "2i", 0.144, 0.3838, 0.6833], ["C", "2i", 0.1747, 0.2295, 0.2381], ["C", "2i", 0.196, 0.9769, 0.7586], ["C", "2i", 0.2478, 0.9294, 0.8916], ["C", "2i", 0.271, 0.5424, 0.4605], ["H", "2i", 0.017, 0.0577, 0.7702], ["H", "2i", 0.0704, 0.1088, 0.4345], ["H", "2i", 0.1069, 0.227, 0.9033], ["H", "2i", 0.2208, 0.4051, 0.0508], ["H", "2i", 0.2591, 0.8308, 0.713], ["H", "2i", 0.3024, 0.0808, 0.2039], ["H", "2i", 0.3339, 0.6863, 0.2932], ["H", "2i", 0.42, 0.7041, 0.0832], ["H", "2i", 0.4468, 0.5074, 0.8522], ["O", "2i", 0.1867, 0.0866, 0.9601], ["O", "2i", 0.2223, 0.7169, 0.3831], ["O", "2i", 0.3415, 0.7474, 0.935], ["O", "2i", 0.4281, 0.3774, 0.427], ["O", "2i", 0.4906, 0.643, 0.1578], ["N", "2i", 0.0219, 0.404, 0.8078], ["S", "2i", 0.3248, 0.1304, 0.6363]], "relaxed_in": "r²SCAN+rVV10", "starting_structure": "a measured one from the Crystallography Open Database"}, "ground_state": {"method": "r²SCAN+rVV10", "program": "our DFT code", "energy_above_hull_meV_per_atom": 174, "magnetic_order": "none"}, "notes_on_the_results": {"notes": ["What a shell has below the lowest energy that is counted, as in the 2s bands of N, O and F, is left out, so its count can be short. That limit may run through a band here, so the marks and centres of H 1s and N 2p may depend on it.", "The remaining notes are on the crystal's structure and ground state.", "Its volume ends 8% smaller than in the measured structure from which it began. The calculation leaves out thermal and zero-point expansion."]}, "run_times": {"this_property": ["Our DFT code, r²SCAN+rVV10 single point with density of states (48 atoms, 48 k-points, 486-point k-mesh for the density of states): 1.7 min on 16 vCPUs (AMD EPYC)."]}}